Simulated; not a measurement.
{"formula": "Tl3Ca2UTe6", "space_group": "C2/m", "property": "magnetic ground state among collinear orders", "method": {"name": "r²SCAN+rVV10", "program": "dft", "known_error": "On compounds of Ce, Yb and the actinides in our tests, it told rightly whether a magnet has a net moment or is an antiferromagnet in 29 of 41, and gave moments to 30 of 43 that have no magnetic order. Its competing phases and elements may have used any of our builds. Put on one zero, their energies agreed within 0.13 meV per atom in nine of ten, but about one magnetic run in fifty ended in another state."}, "notes": ["The moments are spins alone, and a site's is that within a sphere whose radius is about 0.4 of its atom's shortest bond.", "A label such as Te1 counts that element's sites, in the structure's order.", "The values with spin–orbit coupling rest on a further run, with no atom moved and the spins started along c. All the others leave it out. A small change in an actinide's spin doesn't show that the coupling matters little.", "A partly filled 5f shell has several states in r²SCAN, and a calculation can end in one that is up to 0.1 eV per atom above the lowest, with another gap and another ranking of the magnetic orders.", "The moments on uranium are the spins alone, without the orbital moment, which opposes the spin and is usually as large or larger. The real moments on uranium, and their order, may be quite different, or they may vanish.", "The fillings of the 5f orbitals in these states weren't compared, so some of the difference between them may not be a coupling of the spins.", "With moments on an open 5f shell, the gap in r²SCAN+rVV10 was typically one to two thirds of HSE06's in our tests, both without spin–orbit coupling, which may narrow them."], "caution": "Some of these results are doubtful; see the notes after them.", "values": {"magnetic_order": "antiferromagnetic", "kind_of_order_is_decided_in_this_method": true, "net_moment_μB_per_formula_unit": 0.0, "site_moments_μB": {"U": [1.78, -1.78], "Te1": [0.07, -0.07], "Te2": [0.07, -0.07]}, "with_spin_orbit": {"sizes_of_spin_moments_μB": {"U": 1.58}}, "without_it_on_the_same_k_points": {"sizes_of_spin_moments_μB": {"U": 1.78}}, "list_of_orders": [{"order": "the ground state's order (spins opposed in half of the U–U pairs at 7.73 Å and none at 8.41 Å)", "energy_meV_per_magnetic_atom": -23}, {"order": "spins opposed in none of the U–U pairs at 7.73 Å and all at 8.41 Å", "energy_meV_per_magnetic_atom": -22}, {"order": "spins opposed in all of the U–U pairs at 7.73 Å and all at 8.41 Å", "energy_meV_per_magnetic_atom": -22}, {"order": "spins opposed in all of the U–U pairs at 7.73 Å and none at 8.41 Å", "energy_meV_per_magnetic_atom": -18.5}, {"order": "parallel spins", "energy_meV_per_magnetic_atom": 0}]}, "structure": {"cell": {"a": 7.75, "b": 13.37, "c": 8.407, "beta": 107.67}, "sites": [["Tl", "2a", 0, 0, 0], ["Tl", "4g", 0, 0.3296, 0], ["Ca", "4h", 0, 0.1656, 0.5], ["U", "2d", 0, 0.5, 0.5], ["Te", "4i", 0.2588, 0, 0.7235], ["Te", "8j", 0.2303, 0.3418, 0.7163]], "relaxed_in": "r²SCAN+rVV10", "starting_structure": "a calculated one from the Alexandria database"}, "ground_state": {"method": "r²SCAN+rVV10", "program": "dft", "energy_above_hull_meV_per_atom": 8}, "notes_on_the_results": {"notes": ["By their coarse meshes of k-points, the list's energies can be several meV off.", "Spins are opposed in half of the U–U pairs at 7.73 Å and in all at 7.75 Å. The spins form alternating (110) layers, 6.5 Å apart. With its spins parallel, the net moment is 1.00 μB per formula unit, which counts the spin outside the spheres too.", "This is the lowest state found from seven collinear starts. The list's distances and energies, per U, are from rougher runs with fewer k-points, on the structure relaxed from parallel spins. With the two compared states relaxed and with the full k-points, this state lies 24 meV per U below parallel spins. The list leaves out further states, from −17.3 up. In the list, the state at 0 is a metal.", "The ground state's band edges weren't searched for again with spin–orbit coupling, so its gap with that may be too wide."]}}